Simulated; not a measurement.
{"formula": "ZrCo4Ga", "space_group": "F-43m", "property": "magnetocrystalline anisotropy and orbital moments", "method": {"name": "r²SCAN with spin–orbit coupling, by second variation with a local stand-in for r²SCAN's exchange–correlation kernel in the spins' response", "program": "dft", "known_error": "We haven't tested its orbital moments against measurements."}, "notes": ["Orbital moments are means over a site's atoms, within atomic spheres, in second variation, and positive where parallel to the atom's spin.", "The finest k-mesh has 512 points, with 55 empty bands and a smearing of 0.1 eV.", "The remaining notes are on the crystal's structure and ground state.", "r²SCAN puts the magnetic metals Cr, Fe and Co too low in energy beside many of their compounds, so one that has been made can seem unstable, most of all where that element is among its competing phases.", "r²SCAN can give a metal moments that are too large, or that the real one lacks, and can choose the wrong order."], "values": {"anisotropy_constant_MJ_per_m3": null, "spin_magnetisation_T": 0.94, "orbital_moments_μB": {"spins along a": {"Zr": -0.014, "Co": 0.082}}}, "structure": {"cell": {"a": 6.809}, "sites": [["Zr", "4a", 0, 0, 0], ["Co", "16e", 0.6253, 0.6253, 0.6253], ["Ga", "4c", 0.25, 0.25, 0.25]], "relaxed_in": "r²SCAN", "starting_structure": "a calculated one from the Alexandria database"}, "ground_state": {"method": "r²SCAN", "program": "dft", "energy_above_hull_meV_per_atom": 91, "magnetic_order": "ferromagnetic"}, "notes_on_the_results": {"notes": ["Spin–orbit coupling is added to the collinear state by second variation. In r²SCAN the spin moments within atomic spheres are Zr −0.35, Co 1.80, Ga 0.04 μB.", "The crystal and its order are cubic, so to second order in the coupling no direction is favoured. The fourth-order constant that is left isn't calculated. In a metal it is usually some hundredths of a MJ/m³, but can be much more where an atom has a large orbital moment."]}, "run_times": {"this_property": ["r²SCAN single point with force-theorem magnetic anisotropy (6 atoms, 8×8×8 k-mesh, spin-polarised): 43 s on 4 vCPUs (AMD EPYC)."]}}